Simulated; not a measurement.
{"formula": "CaLa2SnO", "space_group": "P4/mmm", "property": "optical response and colour of a metal", "method": {"name": "r²SCAN+rVV10", "program": "dft", "known_error": "In our tests on 21 metals, its reflectance near 633 nm missed the measured one by 4 percentage points in the median, but by 19 to 28 in copper, TiN and AuAl₂, and in an earlier test by 38 in VN."}, "notes": ["The spectrum is that of independent particles, without local fields or spin–orbit coupling. The free electrons' damping isn't calculated, but taken as 0.1 eV. The transitions between bands are smeared by 0.1 eV, and their lifetimes, which would smooth peaks and dips, are left out.", "A reflectance is a flat surface's at normal incidence, and the colour is that of its mirror reflection in daylight. They and ε are means over polarisations. The film is free-standing and has that mean ε, and the sunlight is AM1.5G. The sphere is far smaller than the wavelength, and a value for a range is a mean over photon energy.", "These are the figures of the magnetic order that is given, and can change much with that order. The plasma energy and colour can be far off if the moments are false. r²SCAN+rVV10 misplaces the f levels of La, so the transitions from or to them are unreliable.", "The lowest plasmon is taken as the first energy at which ε₁ rises through zero with an ε₂ under 2, or under 5 if that zero is sharp. The strongest peak of energy loss can lie far higher."], "caution": "The crystal's structure or ground state is in some doubt; see the notes after the results.", "structure": {"cell": {"a": 5.074, "c": 4.787}, "sites": [["Ca", "1a", 0, 0, 0], ["La", "2e", 0, 0.5, 0.5], ["Sn", "1c", 0.5, 0.5, 0], ["O", "1b", 0, 0, 0.5]], "relaxed_in": "r²SCAN+rVV10", "starting_structure": "a calculated one from the Alexandria database"}, "values": {"unscreened_plasma_energy_of_free_electrons_eV": 3.66, "least_unscreened_plasma_energy_over_polarisations_eV": 3.61, "polarisation_of_plasmon_and_onset": "across c", "lowest_plasmon_eV": 7.92, "interband_onset_eV": null, "reflectance_percent": {"450 nm": 44, "550 nm": 39, "633 nm": 37, "650 nm": 37}, "permittivity_at_633_nm": {"ε1": 4.1, "ε2": 10}, "interband_ε2": {"0.5 eV": 41, "0.75 eV": 28, "1 eV": 19, "1.25 eV": 11, "1.5 eV": 7.0, "2 eV": 10, "3 eV": 10, "5 eV": 6.3}, "colour_CIELAB": {"L*": 69, "a*": 0, "b*": -5, "C*": 5}, "sunlight_absorbed_by_an_opaque_piece_percent": 52, "daylight_through_a_10_nm_film_percent": 37, "width_of_hyperbolic_range_eV": 0.0, "absorption_of_a_small_sphere_in_water_um2_per_um3": {"400 to 700 nm": 18, "700 to 1350 nm": 11}, "mean_interband_ε2_from_800_to_2500_nm": 20}, "ground_state": {"method": "r²SCAN+rVV10", "program": "dft", "energy_above_hull_meV_per_atom": 66, "magnetic_order": "ferromagnetic", "kind_of_order_is_decided_in_this_method": false}, "notes_on_the_results": {"notes": ["The free electrons' plasma energy is 3.66 eV (3.6 across c and 3.8 along c). The plasmon is given for light polarised across c, since no other principal axis has a lower one. That polarisation's ε₁ first rises through zero at 1.45 eV, but with an ε₂ of 7.2 that is too damped to count as a plasmon. The lowest zero that is sharp, or has little loss, is the plasmon at 7.92 eV. By axis, the lowest plasmons are: 7.92 eV (a zero at 1.45 eV is too damped) across c and none under 8 eV (a zero at 1.52 eV is too damped) along c.", "Up to 8 eV, the mean ε₂ of the transitions between bands has local peaks of 13 at 2.6 eV and 8.4 at 5.4 eV. For light polarised across c, the ε₂ of the transitions between bands is already over 1 at 0.3 eV, the lowest energy that is looked at, so no onset is given. A clear window, in which it stays under 1 just above the plasmon, is looked for only where the plasmon lies under 5 eV.", "At 633 nm, depending on the polarisation, it reflects 38% across c and 36% along c, a contrast of 2 points.", "Between 0.5 and 5 eV, a small sphere of it in water absorbs with its most prominent peak at 4.27 eV, where its cross-section for each volume is 64 μm² per μm³ and ε is −0.82 + 5.0i for the polarisation that absorbs most. The sphere's plasmon needs ε₁ near −3.5 and a small ε₂.", "From 4.50 eV to 5.39 eV, ε₁ is negative for one polarisation and positive for another, and that is the widest of several such stretches. But to count as hyperbolic it has to be larger in size than ε₂ in both, and no such range is 0.05 eV wide. Within that stretch it comes nearest at 5.31 eV, where ε is 1.0 + 8.6i across c and −0.97 + 7.9i along c.", "The remaining notes are on the crystal's structure and ground state.", "DFT often gives a metal weak moments that the real one lacks, so this one's may not be real."]}, "run_times": {"this_property": ["r²SCAN+rVV10 single point with independent-particle optics (5 atoms, 686 k-points, 94 bands, k·p interpolation between the k-points, spin-polarised): 2.1 min on 4 vCPUs (AMD EPYC)."]}}